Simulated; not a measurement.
{"formula": "K2UTiS6", "space_group": "Cm", "property": "spin–orbit splittings at the band edges", "method": {"name": "r²SCAN with spin–orbit coupling", "program": "dft", "known_error": "In our tests on 11 semiconductors with no atom heavier than tellurium, r²SCAN's split-off energies were typically 5% under the measured ones (in Carrier and Wei, arXiv:cond-mat/0403409), while its gaps are usually too narrow, and its spin splittings have had only one test against measurement (Sakano et al., arXiv:1205.3005)."}, "notes": ["The bands, and so the gap, were made self-consistent with spin–orbit coupling, with no atom moved.", "Coordinates of k are in the reciprocal axes of the conventional cell.", "The remaining notes are on the crystal's structure and ground state.", "The ground state's two gaps alone don't show whether spin–orbit coupling has inverted the bands.", "With spin–orbit coupling a gap in r²SCAN is usually too narrow, unless the bands are inverted, so it needn't be nearer the real one than the gap without."], "caution": "Some of these results are doubtful; see the notes after them.", "structure": {"cell": {"a": 9.894, "b": 9.898, "c": 7.001, "beta": 134.83}, "sites": [["K", "4b", 0, 0.2494, 0], ["U", "2a", 0.4872, 0, 0.4828], ["Ti", "2a", 0.9734, 0, 0.4713], ["S", "2a", 0.227, 0, 0.4644], ["S", "2a", 0.2639, 0, 0.9862], ["S", "2a", 0.7357, 0, 0.0157], ["S", "2a", 0.7808, 0, 0.549], ["S", "4b", 0.0112, 0.2463, 0.511]], "relaxed_in": "r²SCAN", "starting_structure": "a calculated one from the Alexandria database"}, "values": {"r²SCAN_gap_without_the_coupling_eV": 0.41, "r²SCAN_gap_with_the_coupling_eV": 0.27, "valence_top_at": "near k = (0, 0, 0.12)", "conduction_bottom_at": "near k = (0.48, 0.44, 0)", "valence_spin_splitting_meV": 12, "conduction_spin_splitting_meV": 9, "conduction_spin_splitting_coefficient_α_eV_Å": 0.13}, "ground_state": {"method": "r²SCAN", "program": "dft", "energy_above_hull_meV_per_atom": 93, "magnetic_order": "none"}, "notes_on_the_results": {"notes": ["In so narrow a gap the coupling may have inverted the bands, which this calculation doesn't check.", "r²SCAN's gap with the coupling, 0.27 eV, is well under HSE06's with spin–orbit coupling, 0.79, which can make the spin splittings many times too large.", "Without the coupling, the conduction edge at the zone-boundary point k = (0.5, 0.5, 0) has three levels within 182 meV. With it, the second pair of levels there lies 105 meV higher than the first, and the third 325 meV higher. The closest fit to one threefold level has a split-off energy of 232 meV, with the reverse of the coupling's sign in p orbitals. That doesn't count as a value, since they may be unrelated f levels of U.", "Without the coupling, the valence edge isn't a threefold level that lies clear of the other bands, so it gets no split-off energy.", "Spins at the valence edge: the band's two branches lie 12 meV apart. The edge lies 0.158 Å⁻¹ from Γ, where time reversal makes them meet, and 14 meV higher than the band there. That is more than the splitting, so the edge has been moved by something else, and no linear coefficient describes it. Close to Γ the band's branches part by 2αk, with α of 0.14 eV Å across [2 0 −3] and next to nothing along it, which doesn't count as the edge's.", "Spins at the conduction edge: the band's two branches lie 8.7 meV apart. The edge lies 0.044 Å⁻¹ from the zone-boundary point k = (0.5, 0.5, 0), where time reversal makes them meet, and 2.3 meV lower than the band there. Near that point they part by 2αk, with a linear coefficient α of 0.13 eV Å roughly along [1 −3 0], 0.09 roughly along [0 0 1], and next to nothing at right angles to both. The spins turn the opposite way to k as k goes round the point, in Dresselhaus's pattern. Their component along any one axis makes up at most 67% of their squared length, with each direction of k weighted by its splitting squared. The points that are equivalent to it, or nearly, have other axes, and over them all the share is 52%. Rashba's pattern makes up 3% of the spins' squared length, with the same weights.", "The remaining notes are on the crystal's structure and ground state.", "In r²SCAN, a gap as narrow as this crystal's is often half the real one, or less."]}, "run_times": {"this_property": ["r²SCAN+SOC single point with band energies (10 atoms, 4×4×4 k-mesh, with a search for the band edges over many further k-points): 34 s on 16 vCPUs (Intel Xeon)."]}}